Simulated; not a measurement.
{"material": "amorphous Ge₇₃Si₁₁Zn₁₀Ti₆ oxide", "nominal_atomic_percent": {"Ge": 25.17, "O": 65.52, "Si": 3.79, "Ti": 2.07, "Zn": 3.45}, "how_its_cells_were_made": "The learned potential PET-MAD-S 1.6 cooled 6 melts of about 100 atoms (starting temperature 3200 to 3900 K) at 71 to 85 K/ps, with its pressure corrected to DFT's, to 45% of their starting temperature, and then to 300 K in a few ps. VASP, in r²SCAN+rVV10 without spin, then relaxed each glass's atoms and volume at 0 K. Springs kept the hot anions from pairing. So fast a quench leaves more disorder than a real glass has, and the composition may really crystallise or unmix.", "cell": "Number 4 of 6. One cell's values scatter about the glass's.", "atoms_in_the_cell": {"Ge": 25, "O": 64, "Si": 3, "Ti": 2, "Zn": 4}, "structure": {"method": "A learned potential's quench, last relaxed in r²SCAN+rVV10 by our DFT code.", "cubic_cell_side_angstrom": 11.361, "positions_angstrom": {"Ge": [[8.76, 3.74, 8.46], [3.68, 4.36, 3.91], [0.59, 8.83, 4.38], [4.78, 6.84, 2.26], [5.15, 9.21, 4.51], [10.25, 9.0, 1.68], [7.19, 2.02, 6.59], [8.96, 11.14, 3.45], [10.56, 6.02, 7.49], [6.56, 7.43, 6.47], [6.83, 2.26, 3.36], [3.7, 9.36, 0.57], [4.27, 2.26, 5.95], [0.94, 0.4, 7.94], [6.32, 9.91, 10.79], [3.49, 6.38, 9.78], [0.72, 3.7, 3.92], [0.24, 3.16, 6.98], [2.47, 10.98, 5.48], [9.27, 11.1, 6.76], [0.99, 5.1, 11.13], [4.29, 5.19, 6.85], [9.83, 3.41, 11.31], [9.26, 7.06, 4.81], [5.87, 11.14, 2.26]], "O": [[4.35, 10.27, 1.92], [9.24, 8.13, 9.68], [0.27, 8.44, 2.64], [10.9, 0.29, 6.91], [0.84, 1.09, 1.13], [7.29, 7.7, 8.03], [3.28, 5.37, 5.36], [2.37, 3.33, 3.5], [9.76, 7.52, 0.92], [8.67, 3.06, 10.04], [4.9, 3.31, 4.63], [7.26, 3.48, 7.6], [2.64, 7.87, 10.0], [8.75, 10.91, 5.13], [2.87, 1.35, 5.49], [4.91, 7.61, 3.79], [2.56, 5.0, 10.34], [7.06, 3.67, 2.46], [1.87, 7.94, 5.07], [6.37, 10.08, 3.62], [9.53, 5.88, 6.09], [0.61, 4.91, 7.16], [8.94, 9.57, 2.67], [11.36, 6.36, 10.29], [2.17, 10.74, 7.21], [6.66, 8.31, 0.04], [6.28, 6.29, 1.46], [0.72, 11.25, 9.56], [3.82, 7.67, 1.07], [2.05, 9.88, 0.45], [5.88, 5.81, 6.47], [4.07, 5.28, 2.53], [5.48, 8.76, 6.18], [5.59, 1.29, 6.52], [5.14, 6.3, 10.31], [7.71, 6.03, 10.63], [7.32, 10.04, 9.38], [7.74, 0.79, 2.74], [1.29, 2.13, 7.93], [0.32, 2.73, 5.31], [0.05, 7.49, 7.61], [10.35, 8.41, 5.02], [6.7, 11.05, 0.68], [9.94, 2.99, 7.42], [7.62, 7.57, 5.08], [9.51, 4.94, 0.74], [4.04, 3.49, 7.21], [11.1, 3.09, 2.64], [0.11, 3.61, 10.68], [3.5, 6.2, 8.0], [3.81, 10.27, 4.67], [10.48, 0.52, 3.04], [4.59, 9.85, 10.49], [7.62, 2.4, 4.95], [10.63, 10.16, 0.44], [9.3, 6.28, 3.25], [5.36, 1.36, 2.9], [0.47, 5.39, 4.19], [9.71, 1.94, 0.87], [9.46, 5.38, 8.74], [1.12, 5.49, 1.41], [1.02, 10.53, 4.58], [8.15, 0.87, 7.46], [9.1, 9.56, 7.52]], "Si": [[6.41, 6.73, 11.21], [8.22, 8.88, 8.67], [10.9, 1.64, 1.95]], "Ti": [[0.78, 11.02, 0.01], [9.47, 6.64, 10.71]], "Zn": [[1.02, 7.71, 9.16], [11.06, 6.16, 2.4], [1.48, 6.21, 5.65], [8.1, 5.17, 2.17]]}}, "density": {"method": "The volume that VASP's r²SCAN+rVV10 gave after the learned potential's quench.", "known_error": "It was 4% from the measured density (root mean square) in 45 oxide glasses and dense films.", "g_per_cm3": 3.72}, "thermal_conductivity": {"method": "Calculated by the harmonic theory of Allen and Feldman, in r²SCAN+rVV10 without spin, by our plane-wave PAW DFT code. That relaxed the cell's atoms again at its volume, to 0.003 eV/Å, and found its force constants by perturbation theory, at 500 eV and Γ. They were interpolated to 4×4×4 wavevectors, with the long-ranged forces of the Born charges. A mode's diffusivity sums its couplings to the others by the heat flux, and we gave that sum's delta function a Gaussian's standard deviation of 1.1 meV, which is four spacings of the lower half of the modes. The modes have Bose–Einstein statistics, and the structure is frozen at every temperature. Anharmonicity, the long free paths of sound waves, any electrons' heat and a film's interfaces are left out.", "known_error": "It usually reads low, and it failed its check on films. For about 55 bulk oxide glasses at room temperature, it gave a median 0.8 of the measured value, and 0.65 to 1.1 for eight in ten. About a quarter of those were measured as diffusivities, which we multiplied by our own heat capacities. For 19 oxide and nitride films the median was 0.8 too, but that range was 0.5 to 1.6, and it predicted the changes between one laboratory's films no better than assuming none. In–Zn and In–Ga–Zn oxides read 0.45 to 0.75, and no oxide of Hf or Zr could be checked. Other temperatures are nearly unchecked, and the cold values can be much lower still, as Si₃N₄'s was at 100 K.", "at_300_k_w_per_m_k": 0.592, "along_x_y_and_z_at_300_k_w_per_m_k": [0.551, 0.531, 0.695], "by_temperature_w_per_m_k": {"100 K": 0.372, "150 K": 0.469, "200 K": 0.526, "250 K": 0.564, "300 K": 0.592, "400 K": 0.629, "500 K": 0.652, "600 K": 0.666}}, "dielectric_response": {"method": "Perturbation theory in r²SCAN+rVV10 by our DFT code, on a shifted 2×2×2 mesh, with the ions' part from the harmonic modes at Γ. One soft mode can dominate that part in a cell.", "known_error": "These weren't themselves checked against measurements. In 356 oxide cells both constants were a median 2% above those of a method in VASP, whose static constant erred by about 25% against measured oxides. That one was 1.6 to 1.8 times too high for five of nine films with much La or Zr, and only 0.4 to 0.6 of the four highest measured constants, those of Nb₂O₅, SrTa₂O₆, LaLuO₃ and a bismuth borate.", "electronic_dielectric_constant": 2.81, "static_dielectric_constant": 7.3, "mean_born_charges_e": {"Ge": 3.34, "O": -1.73, "Si": 3.51, "Ti": 4.24, "Zn": 2.04}}, "run_times": ["r²SCAN+rVV10 relaxation, perturbation theory with a field and Allen–Feldman sums in our DFT code (98 atoms): 592 s on 16 vCPUs (AMD EPYC)."]}